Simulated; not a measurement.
{"formula": "RbSr(CO3)F", "space_group": "P-6m2", "property": "lattice thermal conductivity", "of": {"temperature_K": 600}, "method": {"name": "the phonons' Boltzmann equation with three-phonon, four-phonon and isotope scattering, and wave-like tunnelling between branches, on forces from r²SCAN", "program": "The DFT code, phono3py 4.13 and FourPhonon 1.3, with our own scripts for the force constants", "known_error": "In our tests near 300 K, some in PBEsol, crystals that were too anharmonic for this method or had imaginary modes came out at 0.3 to 4 times the measured value."}, "notes": ["Wavevectors q are in the reciprocal axes of the conventional cell.", "The remaining notes are on the crystal's structure and ground state.", "The gap in r²SCAN is typically 20 to 30% too narrow, by our tests."], "caution": "Some of these results are doubtful; see the notes after them.", "values": {"conductivity_W_per_m_K": null}, "structure": {"cell": {"a": 5.291, "c": 4.794}, "sites": [["Rb", "1a", 0, 0, 0], ["Sr", "1d", "1/3", "2/3", 0.5], ["C", "1f", "2/3", "1/3", 0.5], ["O", "3k", 0.8073, 0.1927, 0.5], ["F", "1c", "1/3", "2/3", 0]], "relaxed_in": "r²SCAN", "starting_structure": "a measured one from the Crystallography Open Database"}, "ground_state": {"method": "r²SCAN", "program": "dft", "energy_above_hull_meV_per_atom": 0, "magnetic_order": "none"}, "notes_on_the_results": {"notes": ["The conductivity isn't settled, since the calculation gives its phonons a mean width of 41.2% of their frequencies, counting none as over 100%, which is too wide for the method, whose limit is 8%. That width may be the method's error, since the crystal has stiff bonds, with phonons up to 1518 cm⁻¹, and where such bonds swing, as in a molecular ion, this method can overstate four-phonon scattering. Without four-phonon scattering, whose calculated rates are unsure once they are so high, the mean width would be 6.7%. The fitted force constants give no imaginary phonon.", "The solution itself came to 0.63 W/(m K), as a mean over directions. That and the figures below may be far off, and count as no values. In our tests, crystals that were too anharmonic mostly came out at 0.4 to 0.9 times their measured conductivities, but CuI at 4 times. The force constants were fitted to the forces in 114 randomly displaced supercells, with Born charges found by perturbation theory with r²SCAN.", "By direction, the solution came to 0.67 W/(m K) in the plane of a and b, and 0.55 along c.", "The heat capacity is 2.19 MJ/(m³ K). In displacements as large as classical thermal motion's, the cubic forces are 20% of the harmonic ones. The strongest bonds set that figure, which says little of a loosely held atom. Over all the modes, most of which carry little heat, the phonons' widths are on average 41.2% of their frequencies, and would be 6.7% without four-phonon scattering. Four-phonon collisions make 53% of the scattering of those that carry the heat.", "Half of the heat is carried by phonons below 45 cm⁻¹, and nine tenths below 248, in a spectrum that reaches 1518 and whose widest gap runs from 1073 to 1434. Half is carried by free paths of over 2.5 nm, in modes that hold 0.82% of the heat capacity. Half is carried by phonons that are faster than 2.2 km/s, and half by those that live longer than 1.0 ps. These medians follow whichever modes still carry the heat, so more scattering can raise them.", "By frequency, in steps of 50 cm⁻¹ from zero, the shares of the heat are 53, 17, 7, 6, 7, 1, 2 and 6%, with 1% above 400. By branch, counted from the lowest at each wavevector, the first 6 carry 26, 24, 18, 1, 1 and 4%, and the other 15 together 25%.", "These are the 8 modes with the largest shares of the heat on this mesh of 1,573 wavevectors, each with its number of equivalent wavevectors, its frequency, speed and lifetime, and their joint share: branch 1 at q = (1/11, 0, 0), ×6, 15 cm⁻¹, 2.2 km/s, 15 ps, 6.6%; branch 3 at q = (1/11, 0, 1/13), ×12, 39 cm⁻¹, 4.3 km/s, 1.8 ps, 4.9%; branch 3 at q = (1/11, 0, 0), ×6, 32 cm⁻¹, 4.6 km/s, 2.2 ps, 4.3%; branch 2 at q = (1/11, 0, 0), ×6, 18 cm⁻¹, 2.7 km/s, 5.9 ps, 3.9%; branch 1 at q = (1/11, 0, 1/13), ×12, 22 cm⁻¹, 2.5 km/s, 3.8 ps, 3.6%; branch 1 at q = (0, 0, 1/13), ×2, 12 cm⁻¹, 2.2 km/s, 27 ps, 3.4%; branch 2 at q = (0, 0, 1/13), ×2, 12 cm⁻¹, 2.2 km/s, 27 ps, 3.4%; branch 2 at q = (1/11, 0, 1/13), ×12, 26 cm⁻¹, 2.9 km/s, 2.7 ps, 3.3%. The modes nearest Γ also stand for the longer waves that the mesh misses, so their shares, and those of the lowest frequencies, depend on the mesh. The four-phonon rates are sampled at random, so the lifetime and share of a mode that is scattered mostly that way can be far off.", "It would be 109% higher without four-phonon scattering, the same with one isotope of each element, and the same by relaxation times, which treat every collision as resisting the flow. The rise without four-phonon scattering is more than those collisions' share suggests, partly since it rests on modes with little other scattering, which are sampled coarsely. Tunnelling between modes gives 55% of it, or 0.35 W/(m K), which is left out of the shares of the heat above. Our own correction for the longest sound waves, which phono3py's mesh samples poorly, gives 6% of the conductivity. In grains of 100 nm, whose walls scatter every phonon, it is 0.61 W/(m K), or 97% as much. That includes 0.35 W/(m K) of tunnelling, which was calculated again with the walls' scattering added to the modes' widths. Of the heat in those grains, tunnelling aside, half is carried below 51 cm⁻¹ and nine tenths below 335, and the lowest three branches carry 65%. With tunnelling, the conductivity within such a grain is 0.65 W/(m K) along a, 0.65 along b and 0.52 along c. Tunnelling isn't calculated again for the mean values without four-phonon scattering and with one isotope of each element, but is held at 0.35 W/(m K).", "By the fitted force constants, the lowest optical mode at Γ is 90 cm⁻¹, moving the atoms mostly perpendicular to c, with 64% of its kinetic energy on Rb, 16% on Sr and 13% on F; and the lowest mode of the waves that double the cell, at L, is 55 cm⁻¹, with 56% of its kinetic energy on Rb, 19% on F and 17% on O. A mode can be low because its atoms are heavy, so these shares needn't show which atom is held most loosely.", "At 600 K its phonons are strongly damped. Heat then also shifts their frequencies, which is left out, and can change the value by a third or more. The widths and the four-phonon share may be too high, and the conductivity too low, since the crystal has stiff bonds, with phonons up to 1518 cm⁻¹, and where such bonds swing, as in a molecular ion, this method can overstate four-phonon scattering.", "A separate calculation of its harmonic spectrum, by frozen waves, found no imaginary mode at its own wavevectors."]}, "run_times": {"this_property": ["Drawing of randomly displaced supercells: 1 s on 4 vCPUs (AMD EPYC).", "r²SCAN single point, 118 runs: from 7 s (21 atoms, 12 k-points) to 27 s (35 atoms, 12 k-points) on 4 vCPUs (AMD EPYC), summing to 26 min.", "r²SCAN DFPT permittivity and Born charges with their ground state (7 atoms, 5×5×5 k-mesh, further k-points of its own for the field's response): 15 s on 4 vCPUs (AMD EPYC).", "phono3py and FourPhonon, phonon Boltzmann transport with three-phonon scattering and randomly sampled four-phonon processes, after a fit of force constants to given forces (7 atoms, 1,573 three-phonon q-points): 2.1 min on 16 vCPUs (Intel Xeon).", "Together these used 2.3 vCPU-hours."]}}